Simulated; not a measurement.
{"formula": "RhSbSe", "space_group": "P2_13", "property": "self-trapping of a carrier as a small polaron", "of": {"carrier": "electron"}, "method": {"name": "r²SCAN supercell at one k-point, searched from several distortions in PBEsol, with the carrier's self-interaction avoided by taking its energy from an orbital of the distorted, neutral cell and its forces from a run with a twentieth of it", "program": "VASP 6.6.1, with our DFT code for the permittivities", "known_error": "In 34 cases in oxides and halides, of which only three were free holes, it agreed with measurement on whether a carrier traps itself."}, "notes": ["A starting distortion around a single atom was calculated for Rh and Sb, and for no other element.", "The values leave out spin–orbit coupling."], "caution": "The crystal's structure or ground state is in some doubt; see the notes after the results.", "structure": {"cell": {"a": 6.224}, "sites": [["Rh", "4a", 0.2539, 0.2539, 0.2539], ["Sb", "4a", 0.6271, 0.6271, 0.6271], ["Se", "4a", 0.8713, 0.8713, 0.8713]], "relaxed_in": "r²SCAN", "starting_structure": "a calculated one from the Materials Project"}, "values": {"trapping_energy_eV": 0.0}, "ground_state": {"method": "r²SCAN", "program": "our DFT code", "energy_above_hull_meV_per_atom": 0, "magnetic_order": "none"}, "notes_on_the_results": {"notes": ["The supercell has 48 atoms, and its images lie 10.8 Å apart. In that cell, at one mean-value k-point, away from Γ, VASP relaxed four starting distortions with PBEsol, in which none bound the electron, and then the likeliest of them with r²SCAN. In r²SCAN, at that k-point, the undistorted cell's lowest empty orbital is 75% on Rh, 15% on Se and 10% on Sb, counting only what lies within spheres about the atoms, which would miss much of it if it is s-like.", "No self-trapped electron was found. From the likeliest starting structure it spread too far to count as localised in both functionals, even when the forces that it exerts on the atoms were artificially increased. So the trapping energy is given as 0. A large polaron, wider than the cell, isn't ruled out.", "The remaining notes are on the crystal's structure and ground state.", "Without spin–orbit coupling, a narrow gap in r²SCAN of a compound of Sb, Te, Hg or Tl can be too wide as well as too narrow."]}, "run_times": {"this_property": ["Our DFT code, r²SCAN DFPT Γ-point phonons, permittivity and Born charges with their ground state (12 atoms, 5×5×5 k-mesh, further k-points of its own for the field's response): 73 s on 16 vCPUs (AMD EPYC)."]}}